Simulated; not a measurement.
{"formula": "Y3Pt3Zn", "space_group": "Cmcm", "property": "electric field gradients and quadrupole couplings", "method": {"name": "r²SCAN", "program": "dft", "known_error": "These runs use's own PAW data, which differ from the ground state's."}, "notes": ["The gradients are for atoms at rest. Vzz is the tensor's principal value of largest size. A coupling is the size of eQVzz/h, for the isotope's tabulated quadrupole moment Q (Stone, IAEA, INDC(NDS)-0833, 2021). A site's number counts its element's sites in the structure's order.", "Spin–orbit coupling is left out, which can move the gradients at and beside Pt. In our tests it moved some heavy elements' by next to nothing, and Bi's in Bi₂Se₃ by over half."], "caution": "Some of these results are doubtful; see the notes after them.", "structure": {"cell": {"a": 4.077, "b": 10.37, "c": 14.035}, "sites": [["Y", "4c", 0, 0.0304, 0.25], ["Y", "8f", 0, 0.3023, 0.1064], ["Pt", "4c", 0, 0.7559, 0.25], ["Pt", "8f", 0, 0.4116, 0.5903], ["Zn", "4a", 0, 0, 0]], "relaxed_in": "r²SCAN", "starting_structure": "a calculated one from the Alexandria database"}, "values": {"sites": {"Y1": {"Vzz_1e21_V_per_m2": -2.33, "asymmetry": 0.04}, "Y2": {"Vzz_1e21_V_per_m2": 2.76, "asymmetry": 0.9}, "Pt1": {"Vzz_1e21_V_per_m2": 26.3, "asymmetry": 0.32, "Vzz_axis": "along a"}, "Pt2": {"Vzz_1e21_V_per_m2": 27.7, "asymmetry": 0.45, "Vzz_axis": "at 89° to its shortest bond (to Zn)"}, "Zn": {"Vzz_1e21_V_per_m2": 10.1, "asymmetry": 0.31, "isotope": "67Zn", "quadrupole_coupling_size_MHz": 29.9, "highest_NQR_line_MHz": 8.8}}}, "ground_state": {"method": "r²SCAN", "program": "dft", "energy_above_hull_meV_per_atom": 50, "magnetic_order": "none"}, "notes_on_the_results": {"notes": ["By Löwdin's projections in the DFT code, Pt1's d orbitals hold 8.99 electrons, and dxy + dx²−y² − (dxz + dyz)/2 − dz² is −0.03, with z along the axis of Vzz; Pt2's d orbitals hold 9.14 electrons, and dxy + dx²−y² − (dxz + dyz)/2 − dz² is 0.00, with z along the axis of Vzz. These counts move charge from anions to cations, so they compare only between sites with like neighbours, and to about 0.03 electron. A positive imbalance makes Vzz more positive, but uneven p orbitals, which aren't counted, often outweigh it.", "The gradient at Pt1 and Pt2 is what is left of large parts that cancel.", "At Y1, Y2 and Zn, a coarser mesh of k-points may change the gradient by up to a quarter, or by 0.04 × 10²¹ V/m² where it is small.", "We haven't compared a gradient at Pt1 and Pt2 with measurement, so the known error doesn't cover it.", "Where the asymmetry is near 1, Vzz's sign and axis say little."]}, "run_times": {"this_property": ["r²SCAN single point with electric field gradients (14 atoms, 648 k-points): 1.9 min on 4 vCPUs (Intel Xeon).", "r²SCAN single point with electric field gradients on a coarser k-mesh as a check (14 atoms, 288 k-points): 37 s on 4 vCPUs (Intel Xeon).", "r²SCAN single point (14 atoms, 288 k-points): 37 s on 16 vCPUs (Intel Xeon).", "Together these used 20 vCPU-minutes."]}}